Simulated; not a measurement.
{"formula": "Ca5Nb4O15", "space_group": "P-3m1", "property": "electronic permittivity and Born charges", "method": {"name": "HSE06 perturbation theory, with the ions held, on the structure from r²SCAN", "program": "dft", "known_error": "In our tests of HSE06 on 19 crystals without moments, the electronic permittivity was typically 2% from the measured one, and at worst 35% too low."}, "notes": ["Those differ slightly, which adds to the error of any difference between the runs, and can by itself fail a check.", "The indices and the reflectance, at normal incidence, hold well below the gap and above the vibrations, and the polarisability is by Clausius and Mossotti's relation. A single permittivity is a mean over directions, and the single index and the reflectance follow from the mean electronic permittivity. The principal indices are listed lowest first, and the birefringence is their spread.", "Tensors have x along a and y in the plane of a and b, and a Born tensor is that of the atom at its site's listed position, with a row for each direction of the field. An element's sites are numbered in the structure's order.", "The remaining notes are on the crystal's structure and ground state.", "In a wide-gap oxide of Ti, V, Nb, Ta, Mo or W, the gap in r²SCAN is typically 0 to 15% below the measured edge of absorption, by our tests."], "caution": "Some of these results are doubtful; see the notes after them.", "structure": {"cell": {"a": 5.576, "c": 11.302}, "sites": [["Ca", "1a", 0, 0, 0], ["Ca", "2d", "1/3", "2/3", 0.2349], ["Ca", "2d", "1/3", "2/3", 0.549], ["Nb", "2c", 0, 0, 0.3218], ["Nb", "2d", "1/3", "2/3", 0.894], ["O", "3e", 0.5, 0, 0], ["O", "6i", 0.1629, 0.8371, 0.8048], ["O", "6i", 0.1727, 0.8273, 0.3948]], "relaxed_in": "r²SCAN", "starting_structure": "a guess, made by putting other elements into another crystal's structure, and relaxing or resizing it with learned potentials"}, "values": {"electronic_permittivity": 4.33, "refractive_index": 2.08, "principal_refractive_indices": [2.012, 2.114, 2.114], "birefringence": 0.102, "reflectance_below_the_gap": 0.123, "electronic_polarisability_Å3_per_formula_unit": 38.2, "electronic_permittivity_tensor": [[4.47, 0, 0], [0, 4.47, 0], [0, 0, 4.05]], "born_charges_e": [{"site": "Ca1", "mean": 2.41, "tensor": [[2.63, 0, 0], [0, 2.63, 0], [0, 0, 1.98]]}, {"site": "Ca2", "mean": 2.51, "tensor": [[2.69, 0, 0], [0, 2.69, 0], [0, 0, 2.16]]}, {"site": "Ca3", "mean": 2.94, "tensor": [[2.72, 0, 0], [0, 2.72, 0], [0, 0, 3.37]]}, {"site": "Nb1", "mean": 6.28, "tensor": [[6.59, 0, 0], [0, 6.59, 0], [0, 0, 5.65]]}, {"site": "Nb2", "mean": 7.51, "tensor": [[8.06, 0, 0], [0, 8.06, 0], [0, 0, 6.4]]}, {"site": "O1", "mean": -3.01, "tensor": [[-1.81, 0, 0], [0, -4.54, -2.14], [0, -1.75, -2.69]]}, {"site": "O2", "mean": -2.84, "tensor": [[-3.62, 1.12, -1.53], [1.12, -2.33, 0.89], [-1.34, 0.77, -2.57]]}, {"site": "O3", "mean": -2.47, "tensor": [[-3.08, 0.88, -0.62], [0.88, -2.06, 0.36], [-0.8, 0.46, -2.27]]}]}, "ground_state": {"method": "r²SCAN", "program": "dft", "energy_above_hull_meV_per_atom": 94, "magnetic_order": "none"}, "notes_on_the_results": {"notes": ["The field's k-mesh was a little too coarse. So HSE06's response is corrected by two thirds of the change that r²SCAN shows from that mesh to a converged one, since HSE06's electronic permittivity changed by about that share in our tests. Uncorrected, the mean electronic permittivity is 4.28.", "The structure's stability wasn't tested in HSE06. In r²SCAN a vibration at Γ is imaginary, at 188i cm⁻¹."]}, "run_times": {"this_property": ["HSE06 single point (24 atoms, 9 k-points): 12 s on 16 vCPUs (AMD EPYC).", "HSE06 DFPT permittivity and Born charges with their ground state (24 atoms, 9 k-points): 5.4 min on 16 vCPUs (AMD EPYC).", "r²SCAN DFPT permittivity and Born charges with their ground state (24 atoms, 9 k-points): 96 s on 4 vCPUs (AMD EPYC).", "r²SCAN DFPT permittivity and Born charges with their ground state (24 atoms, 36 k-points, further k-points of its own for the field's response): 24 s on 16 vCPUs (AMD EPYC).", "Together these used 1.7 vCPU-hours."]}}